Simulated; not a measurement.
{"formula": "ScGa3N4", "space_group": "Cm", "property": "point defect", "of": {"defect": "Ho on Sc's site"}, "method": {"name": "HSE06 supercell at one k-point, with the atoms relaxed from where r²SCAN left them after a search in PBEsol, and corrected for its size, with r²SCAN's changes of energy in a larger supercell of 144 atoms, with the 4f electrons of Ho held in the core, as many as Ho³⁺ has", "program": "VASP 6.6.1, with our DFT code for the band gap and the permittivities, and pydefect 0.10.1 for the correction", "known_error": "This sort of defect wasn't checked systematically, but donors' levels deeper than 0.1 eV were 0.3 eV from measured ones on average, and anion vacancies' 0.5 eV; any level at which the 4f shell of Ho gains or loses an electron is missing, and so is any charge that needs one; it binds localised holes less deeply than our study in r²SCAN, by up to 2 eV in the widest gaps; those tests had no larger supercell and no relaxation in the hybrid."}, "notes": ["Charges from +2 to −2 were calculated, in a supercell of 72 atoms whose images lie 9.8 Å apart. There, at one mean-value k-point, away from Γ, VASP relaxed 20 defect structures with PBEsol, and then, with r²SCAN, the best at each charge that the defect held. A relaxation stops, often at its first step in the second functional, once it is predicted to gain under 4 meV more in the first or 8 meV in the second, and that gain is counted. One that runs out of steps may have up to 50 meV left. The size correction (after Kumagai and Oba) uses a static permittivity of 10.5 to 11.8 by axis.", "The 4f electrons of Ho are held in the core, so any band edge, level or trapping that they would bring is left out.", "An electron that might trap itself beside it wasn't sought. Only the nearest neighbours are listed, so longer bonds may be left out.", "The remaining notes are on the crystal's structure and ground state.", "The gap in r²SCAN is typically 20 to 30% too narrow, by our tests."], "caution": "Some of these results are doubtful; see the notes after them.", "structure": {"cell": {"a": 11.922, "b": 3.263, "c": 5.664, "beta": 118.33}, "sites": [["Sc", "2a", 0, 0, 0], ["Ga", "2a", 0.2433, 0, 0.9038], ["Ga", "2a", 0.4974, 0, 0.4916], ["Ga", "2a", 0.7493, 0, 0.4161], ["N", "2a", 0.057, 0, 0.7067], ["N", "2a", 0.3067, 0, 0.3015], ["N", "2a", 0.5645, 0, 0.242], ["N", "2a", 0.8014, 0, 0.8011]], "relaxed_in": "r²SCAN", "starting_structure": "an ordered model of a disordered alloy, made by putting other elements into a structure from the Materials Project or the Crystallography Open Database and relaxing it with the learned potential PET-OMat"}, "values": {"host_band_gap_eV": 3.39, "stable_charges": [1, 0], "transition_levels": [{"charges": "+1/0", "above_valence_band_eV": 0.14, "below_conduction_band_eV": 3.25}]}, "ground_state": {"method": "r²SCAN", "program": "our DFT code", "energy_above_hull_meV_per_atom": 135, "magnetic_order": "none"}, "notes_on_the_results": {"notes": ["VASP then relaxed the perfect cell and four of the defect's structures in HSE06, on the same lattice. The perfect cell's atoms moved by up to 0.01 Å, which gained 0.01 eV, and the defect's structures were given the same moves beforehand. The valence-band top is the perfect cell's highest level, moved by r²SCAN's step from its k-point to the true top, and the gap of 3.4 eV is HSE06's by our DFT code.", "With r²SCAN, VASP also relaxed the states that are stable or nearly so in a larger supercell, of 144 atoms whose images lie 12.4 Å apart, and corrected them likewise. That changed their energies by −0.02 eV at +1 and −0.02 eV at 0. HSE06 wasn't run in that cell, and its energies at those charges are given the same changes.", "As the Fermi level rises through the gap, the defect's charge goes from +1 to 0. (+1/0) lies 0.14 eV above the valence-band top and 3.25 eV below the conduction-band bottom. No negative state was found to be stable in the gap.", "Counting from the valence-band top, the study from r²SCAN's energies, in the same gap, has (+1/0) at 0.27 eV. That study's energy at a charge of +1 isn't plain r²SCAN's, whose self-interaction tends to spread a carrier. The trapped hole's energy is taken from its orbital, as calculated in the same structure without that carrier.", "At a charge of 0, it has 4 N at 2.14 to 2.18 Å, where Sc had 4 N at 2.03 to 2.08 Å. At a charge of +1, with one unpaired electron and 54% of the atoms' spin on one N, it has 4 N at 2.12 to 2.24 Å, where Sc had 4 N at 2.03 to 2.08 Å.", "The defect's own relaxation in HSE06 gained 0.02 eV at +1 and 0.01 eV at 0.", "These further numbers aren't settled. A state at a charge of +2 isn't counted, since a carrier is held only weakly or loosely, and a distortion that wasn't calculated might trap it. If it is counted, then by HSE06's own states, at +2, +1 and 0, the uncounted state at a charge of +2 misses being stable by 0.71 eV. The energy of so spread a hole depends on the cell. At its one k-point, the perfect crystal's highest filled level lies 0.17 eV below the valence-band top, and the hole gains up to 0.15 eV by exchange with itself.", "HSE06 often makes so wide a gap too narrow, by a few tenths of an eV or, in the widest, by over 2 eV, so levels may lie further from one edge or both than is given, and one just inside the true gap may be missed."]}, "run_times": {"this_property": ["Our DFT code, r²SCAN single point (8 atoms, 96 k-points): 5 s on 4 vCPUs (Intel Xeon 6975P-C).", "Our DFT code, HSE06 single point with band energies (8 atoms, 108 k-points, bands at 4 k-points): 42 s on 16 vCPUs (AMD EPYC).", "Our DFT code, r²SCAN single point with band energies (8 atoms, 225 k-points, bands at 4 k-points): 8 s on 4 vCPUs (AMD EPYC 9R45).", "Our DFT code, r²SCAN DFPT Γ-point phonons, permittivity and Born charges with their ground state (8 atoms, 160 k-points, further k-points of its own for the field's response): 17 s on 16 vCPUs (AMD EPYC).", "pydefect, finite-size charge corrections, 30 runs: 2 to 5 s each on 4 vCPUs, summing to 72 s.", "Its runs, timed or not, include those on the perfect crystal, and the semilocal search for the defect's structures."]}}